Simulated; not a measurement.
{"formula": "Bi3(TeO6)(BO3)", "space_group": "P6_3", "property": "relaxed structure and ground state", "method": {"name": "MS2", "program": "VASP 6.6.1", "in_general": "The crystal is relaxed with density functional theory in VASP, a plane-wave PAW code, using MS2, a meta-GGA functional, with spin. DFT starts from a learned potential's guess (PET-MAD or PET-OMat) where that lies near the starting structure, and from the starting structure too where the guess goes far. A few collinear magnetic orders are tried wherever a moment survives, and the relaxation keeps the starting symmetry unless such an order lowers it. All this is at 0 K, for perfectly ordered crystals, without zero-point energy, spin–orbit coupling, a Hubbard U or long-range dispersion forces. VASP gives the energies, forces and stresses, and our own optimiser moves the atoms and the cell, with the stress corrected for the finite cutoff. In our tests, runs on one structure settled in states up to 0.17 eV per atom apart, and volumes were up to 8% too small.", "caveats": ["Spin–orbit coupling, which is left out, may narrow this gap. In our tests on 266 insulators with bismuth, pooled over methods from PBE and r²SCAN to hybrids and G₀W₀, it took 0.45 eV off the gap in the median, and up to 1.7."]}, "values": {"volume_Å3_per_atom": 13.96, "density_g_per_cm3": 7.73, "formation_energy_eV_per_atom": -1.491, "band_gap_eV": 2.96, "least_direct_gap_eV": 3.06, "magnetic_order": "none"}, "structure": {"cell": {"a": 8.8, "c": 5.828}, "sites": [["Bi", "6c", 0.0493, 0.3461, 0], ["B", "2a", 0, 0, 0.185], ["Te", "2b", "1/3", "2/3", 0.5292], ["O", "6c", 0.0761, 0.1795, 0.6788], ["O", "6c", 0.1252, 0.5853, 0.7205], ["O", "6c", 0.2146, 0.7542, 0.3388]], "relaxed_in": "MS2", "starting_structure": "a measured one from the Crystallography Open Database", "before_relaxation": {"space_group": "P6_3", "cell": {"a": 8.751, "c": 5.898}, "sites": [["Bi", "6c", 0.0479, 0.3462, 0], ["B", "2a", 0, 0, 0.1819], ["Te", "2b", "1/3", "2/3", 0.5256], ["O", "6c", 0.0804, 0.1813, 0.6736], ["O", "6c", 0.126, 0.5853, 0.7111], ["O", "6c", 0.2135, 0.7536, 0.339]]}}, "measured": ["Measured at an unlisted temperature: a = 8.751 Å and c = 5.898 Å (Xia et al., Journal of the American Chemical Society, 2016; COD 4125285). The relaxed volume is 0.1% smaller. In the measured cell, the relaxed fractional coordinates put every atom within 0.04 Å of its measured place."], "notes_on_the_results": {"notes": ["Relaxed Bi₃(TeO₆)(BO₃): space group P6_3, 28 atoms in the primitive cell, 13.96 Å³ per atom, 7.73 g/cm³", "Neighbours: Bi has 6 O at 2.24 to 2.48 Å. B has 3 O at 1.37 Å. Te has 6 O (3 at 1.93 and 3 at 1.95 Å) [TeO₆ octahedron, angles 83 to 97°]. O1 has 1 B at 1.37 Å and 2 Bi at 2.31 and 2.46 Å. O2 has 1 Te at 1.95 Å and 2 Bi at 2.30 and 2.48 Å. O3 has 1 Te at 1.93 Å and 2 Bi at 2.24 and 2.48 Å.", "Formation energy: −1.491 eV per atom, from rhombohedral Bi (space group R-3m), α-rhombohedral B (space group R-3m), trigonal Te (space group P3_121) and O₂ molecules.", "Magnetism: no moments survive from a start with parallel spins.", "Band gap (MS2): 2.96 eV, indirect, from a point near k = (0, 0, 0.16) to Γ. At their nearest, the two edges' k-points lie 0.17 Å⁻¹ apart. The least direct gap is 3.06 eV, at a point near k = (0, 0, 0.09). Spin–orbit coupling, which is left out, may narrow this gap. In our tests on 266 insulators with bismuth, pooled over methods from PBE and r²SCAN to hybrids and G₀W₀, it took 0.45 eV off the gap in the median, and up to 1.7. Here k is in the reciprocal axes of the conventional cell."]}, "run_times": {"this_calculation": ["VASP, MS2 single point (28 atoms, 3×3×3 k-mesh, spin-polarised, light settings): 12 min on 4 vCPUs (AMD EPYC).", "VASP, MS2 single point (28 atoms, 80 k-points): 2.7 min on 16 vCPUs (Intel Xeon).", "The learned potential PET-OMat, finite-difference Hessian to precondition DFT's relaxation (28 atoms): 17 s on 4 vCPUs (AMD EPYC).", "VASP, MS2 relaxation (28 atoms, 3×3×3 k-mesh, 3 steps): 4.7 min on 16 vCPUs (AMD EPYC).", "VASP, MS2 single point with band energies (28 atoms, 36 k-points, bands at 63 k-points): 9.7 min on 16 vCPUs (AMD EPYC).", "Together these used 5.4 vCPU-hours."]}}